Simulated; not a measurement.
{"formula": "Ca2AuN", "space_group": "Cmcm", "property": "Seebeck coefficient against doping and temperature", "of": {"carriers": "holes"}, "method": {"name": "Boltzmann equation at a constant relaxation time, on HSE06's bands with spin–orbit coupling, as our own script fitted them to its levels and r²SCAN's", "program": "The DFT code and BoltzTraP2 26.3.1", "known_error": "In our tests on five undoped semimetals at 300 K, it had the wrong sign in two, and missed the measured coefficients by 8 to 79 μV/K, while it gave another, Fe₂VAl, a false gap of about 1 eV. In later tests with the DFT code on ScAs and WSi₂, whose bands overlap by over 1 eV, it had the right signs, and missed their small coefficients by up to 7 μV/K. In our tests on 16 doped crystals with gaps under 1 eV in r²SCAN, it missed 66 measured coefficients by 20 μV/K in the median, and nine in ten by under 70."}, "notes": ["BoltzTraP2 interpolated the bands from 697 k-points that symmetry leaves distinct, and misses further points near the edges by about 8 meV.", "Each mass is that of one parabolic band with as many holes and the same conductivity or Seebeck coefficient. Those are of the holes alone, and count the undoped crystal's own among them.", "While one sign of carrier conducts, the coefficient depends on how the relaxation time changes with energy, and not on its length. The second set of values has scattering in proportion to the density of states, which in doped crystals missed measurements by more, nearly always falling short, and sometimes had the wrong sign. Among undoped semimetals it had the measured sign in CoSi, NbP, NbAs, TaAs and ScAs, but on r²SCAN's bands not in Fe₂VAl.", "Doping only moves the Fermi level in the static crystal's bands, which is crude at 10²¹ per cm³. Phonon drag and polarons are left out, and whether the crystal can be so doped or so heated isn't calculated."], "caution": "Some of these results are doubtful; see the notes after them.", "values": {"net_doping_per_cm3": [1e+18, 1e+19, 1e+20, 1e+21], "seebeck_coefficient_microvolt_per_K": {"300 K": [42, 45, 61, 10], "600 K": [22, 25, 45, 23], "900 K": [3, 4, 21, 32]}, "seebeck_coefficient_with_scattering_by_density_of_states_microvolt_per_K": {"300 K": [-25, -21, 18, 1], "600 K": [-20, -19, -2, 7], "900 K": [-15, -15, -7, 9]}, "seebeck_coefficient_by_axis_microvolt_per_K": {"a": {"300 K": [91, 93, 93, 0], "600 K": [54, 56, 73, 11], "900 K": [15, 17, 34, 20]}, "b": {"300 K": [104, 102, 82, 20], "600 K": [57, 59, 75, 48], "900 K": [-56, -51, -12, 79]}, "c": {"300 K": [-40, -39, -27, 40], "600 K": [-37, -36, -23, 58], "900 K": [-24, -23, -12, 63]}}, "conductivity_over_relaxation_time_1e18_per_ohm_m_s": {"300 K": [36, 36, 44, 120], "600 K": [48, 49, 52, 110], "900 K": [62, 62, 63, 100]}, "conductivity_over_relaxation_time_by_axis_1e18_per_ohm_m_s": {"a": {"300 K": [66, 68, 95, 260], "600 K": [95, 96, 110, 240], "900 K": [130, 130, 130, 220]}, "b": {"300 K": [0.51, 0.54, 0.74, 1.8], "600 K": [0.62, 0.63, 0.75, 1.8], "900 K": [1.0, 1.0, 1.0, 1.9]}, "c": {"300 K": [40, 39, 35, 85], "600 K": [49, 49, 46, 82], "900 K": [58, 57, 56, 83]}}, "undoped_seebeck_coefficient_microvolt_per_K": {"300 K": 42, "600 K": 22, "900 K": 3}, "undoped_seebeck_coefficient_with_scattering_by_density_of_states_microvolt_per_K": {"300 K": -25, "600 K": -20, "900 K": -15}, "undoped_seebeck_coefficient_by_axis_microvolt_per_K": {"a": {"300 K": 91, "600 K": 53, "900 K": 15}, "b": {"300 K": 104, "600 K": 56, "900 K": -56}, "c": {"300 K": -40, "600 K": -38, "900 K": -24}}, "undoped_conductivity_over_relaxation_time_1e18_per_ohm_m_s": {"300 K": 35, "600 K": 48, "900 K": 62}, "undoped_conductivity_over_relaxation_time_by_axis_1e18_per_ohm_m_s": {"a": {"300 K": 66, "600 K": 95, "900 K": 130}, "b": {"300 K": 0.51, "600 K": 0.62, "900 K": 1.0}, "c": {"300 K": 40, "600 K": 50, "900 K": 58}}, "undoped_carriers_of_each_sign_per_cm3": {"300 K": 8.7e+19, "600 K": 1.3e+20, "900 K": 2e+20}, "fermi_level_below_the_valence_band_top_eV": {"300 K": [0.05, 0.05, 0.07, 0.27], "600 K": [0.03, 0.04, 0.06, 0.27], "900 K": [0.02, 0.03, 0.05, 0.26]}, "conductivity_mass_in_electron_masses": {"300 K": [0.13, 0.13, 0.13, 0.24], "600 K": [0.15, 0.15, 0.16, 0.26], "900 K": [0.19, 0.19, 0.19, 0.29]}, "seebeck_mass_in_electron_masses": {"300 K": [1.4, 1.4, 1.4, 0.33], "600 K": [1.1, 1.1, 1.0, 0.43], "900 K": [0.9, 0.9, 0.87, 0.49]}, "highest_power_factor_over_relaxation_time_1e10_W_per_m_K2_s": {"300 K": 20, "600 K": 24, "900 K": 18}, "doping_at_that_power_factor_per_cm3": {"300 K": 2e+20, "600 K": 4e+20, "900 K": 5e+20}, "seebeck_coefficient_at_that_power_factor_microvolt_per_K": {"300 K": 60, "600 K": 57, "900 K": 47}, "overlap_of_these_bands_eV": 0.12}, "structure": {"cell": {"a": 3.532, "b": 18.121, "c": 4.915}, "sites": [["Ca", "4c", 0, 0.1044, 0.25], ["Ca", "4c", 0, 0.2838, 0.25], ["Au", "4c", 0, 0.4596, 0.25], ["N", "4c", 0, 0.6933, 0.25]], "relaxed_in": "r²SCAN", "starting_structure": "a measured one from the Crystallography Open Database"}, "ground_state": {"method": "r²SCAN", "program": "dft", "energy_above_hull_meV_per_atom": 0, "magnetic_order": "none"}, "notes_on_the_results": {"notes": ["The bands are r²SCAN's, corrected by a fit to HSE06's own levels at 58 k-points. Near the edges the fit misses a point that is left out of it by about 17 meV, on average.", "The bands have an overlap of 0.12 eV, against an overlap of 0.08 eV in r²SCAN with spin–orbit coupling. A narrow gap or an overlap can change much with the method, and these results with it.", "Within 0.3 eV of their top, the valence bands have maxima at a point near k = (0.4, 0.88, 0.15) (4 valleys). Here k is in the reciprocal axes of the conventional cell. Valleys with a barrier of under 15 meV between them count as one.", "If the real crystal has a gap, even HSE06 may leave it too narrow or closed, since the structure was relaxed without one, which can move the bonds that set it.", "The undoped crystal's own electrons and holes change the coefficient by 10 μV/K or more up to 10²⁰ per cm³ at 300 K, up to 10²⁰ at 600 K and up to 10²¹ at 900 K, and the second set's often at heavier doping and lower temperature too. Those values hang on the overlap, and on giving electrons and holes the same relaxation time.", "The undoped values hang on the overlap, and the coefficient above all on the assumption that electrons and holes have the same relaxation time. At 300, 600 and 900 K the two sets disagree even in its sign, so the bands alone don't settle it.", "The values without an axis are for grains of all orientations side by side. It can conduct under 5% as well along b as it does at best, so the coefficient there is of little use, and a few carriers of the other sign can set it.", "The highest power factor is sought among the dopings of 10¹⁷ to 10²¹ per cm³ that give the coefficient the carriers' own sign, and leave the Fermi level within 0.5 eV of the overlap. At 300, 600 and 900 K its coefficient is under 100 μV/K in size, so the carriers' own conduction of heat would leave a poor thermoelectric.", "The remaining notes are on the crystal's structure and ground state.", "The ground state's bands, in r²SCAN, touch or overlap only slightly, and that functional can close a real gap."]}, "run_times": {"this_property": ["r²SCAN+SOC single point with band energies, 10 runs (8 atoms, 120 k-points): from 10 s (bands at 4 k-points) to 34 s (bands at 129 k-points) on 16 vCPUs (AMD EPYC), summing to 3.5 min.", "Gaussian-process model of a hybrid's correction to the bands, 4 runs: 2 to 3 s each on 4 vCPUs (AMD EPYC), summing to 10 s.", "HSE06+SOC single point with band energies, 3 runs (8 atoms, 36 k-points, light settings): from 69 s (bands at 14 k-points) to 78 s (bands at 18 k-points) on 16 vCPUs (AMD EPYC), summing to 3.6 min.", "BoltzTraP2, band interpolation and Boltzmann transport (8 atoms, 6 bands, 697 irreducible k-points): 34 s on 4 vCPUs (AMD EPYC).", "BoltzTraP2, band interpolation and search for valleys (8 atoms, 6 bands, 697 irreducible k-points): 37 s on 4 vCPUs (AMD EPYC).", "Together these used 2.0 vCPU-hours."]}}